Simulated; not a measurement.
{"formula": "Ca3Rh3Zn8", "space_group": "Immm", "property": "electric field gradients and quadrupole couplings", "method": {"name": "r²SCAN", "program": "dft", "known_error": "In our tests on 74 crystals, 83 quadrupole couplings of various elements lay typically 10% from the measured ones, and within 25% four times in five, though small ones can be far off."}, "notes": ["The gradients are for atoms at rest. Vzz is the tensor's principal value of largest size. A coupling is the size of eQVzz/h, for the isotope's tabulated quadrupole moment Q (Stone, IAEA, INDC(NDS)-0833, 2021). A site's number counts its element's sites in the structure's order."], "caution": "Some of these results are doubtful; see the notes after them.", "structure": {"cell": {"a": 4.25, "b": 9.541, "c": 12.359}, "sites": [["Ca", "2a", 0, 0, 0], ["Ca", "4i", 0, 0, 0.3294], ["Rh", "2d", 0.5, 0, 0.5], ["Rh", "4h", 0, 0.2198, 0.5], ["Zn", "8l", 0, 0.2778, 0.1167], ["Zn", "8l", 0, 0.3584, 0.3273]], "relaxed_in": "r²SCAN", "starting_structure": "a calculated one from the Alexandria database"}, "values": {"sites": {"Ca1": {"Vzz_1e21_V_per_m2": -2.51, "asymmetry": 0.87, "isotope": "43Ca", "quadrupole_coupling_size_MHz": 2.48, "highest_NQR_line_MHz": 0.488}, "Ca2": {"Vzz_1e21_V_per_m2": 0.56, "asymmetry": 0.03, "isotope": "43Ca", "quadrupole_coupling_size_MHz": 0.554, "highest_NQR_line_MHz": 0.119}, "Rh1": {"Vzz_1e21_V_per_m2": 6.88, "asymmetry": 0.51}, "Rh2": {"Vzz_1e21_V_per_m2": -2.03, "asymmetry": 0.12}, "Zn1": {"Vzz_1e21_V_per_m2": 4.25, "asymmetry": 0.87, "Vzz_axis": "at 71° to its shortest bond (to Rh)", "isotope": "67Zn", "quadrupole_coupling_size_MHz": 12.5, "highest_NQR_line_MHz": 3.39}, "Zn2": {"Vzz_1e21_V_per_m2": -5.42, "asymmetry": 0.13, "Vzz_axis": "towards a neighbouring Rh", "isotope": "67Zn", "quadrupole_coupling_size_MHz": 16.0, "highest_NQR_line_MHz": 4.78}}}, "ground_state": {"method": "r²SCAN", "program": "dft", "energy_above_hull_meV_per_atom": 70, "magnetic_order": "none"}, "notes_on_the_results": {"notes": ["At Ca1, Ca2, Rh1 and Rh2, a coarser mesh of k-points may change the gradient by up to a quarter, or by 0.04 × 10²¹ V/m² where it is small.", "Where the asymmetry is near 1, Vzz's sign and axis say little."]}, "run_times": {"this_property": ["r²SCAN single point with electric field gradients, 2 runs (14 atoms): 14 s (400 k-points) and 28 s (768 k-points) on 16 vCPUs (AMD EPYC)."]}}